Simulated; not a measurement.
{"title": "Ligand exchange on a hydrogen-ended face, on Si(100)-(2×1), with one H on each dimer atom: Zr(MeCp)₂Me(OMe) binds at Si–H and loses Me as CH₄", "sort": "ligand exchange on a hydrogen-ended face", "process": "Steps of this sort occur in a precursor's half-cycle of atomic layer deposition. These molecules and this surface are one of many combinations that were calculated for comparison, and need not be a working process.", "equation": "Si–H* + Zr(MeCp)₂Me(OMe) → Si–Zr(MeCp)₂(OMe)* + CH₄", "notation": "A star marks what is bound to the surface. MeCp is methylcyclopentadienyl, Me is methyl and OMe is methoxo.", "surface": "Si(100)-(2×1), with one H on each dimer atom", "molecules": ["Zr(MeCp)₂Me(OMe), methoxo(methyl)bis(methylcyclopentadienyl)zirconium", "CH₄, methane"], "series": [{"series": "on several surfaces: Zr(MeCp)₂Me(OMe) binds at X–H and loses Me as CH₄", "what_changes": "the surface", "here": "Si(100)-(2×1), with one H on each dimer atom"}, {"series": "on Si(100)-(2×1), with one H on each dimer atom: M(MeCp)₂Me(OMe) binds at Si–H and loses Me as CH₄", "what_changes": "the central atom M", "here": "Zr"}], "method": {"slab": "The slab was cut from the bulk crystal, with 7 atomic layers and an H-capped back. The lowest 2 layers and their H are held. The cell has r²SCAN+rVV10's own lattice constants. This is the flat monohydride, whereas a wafer that was last cleaned in HF is rougher and richer in H. For this record DFT relaxed all but the 32 held atoms of the slab's 80 (Si₅₆H₂₄), in a periodic cell of 10.87 by 10.87 Å at 90° (1.18 nm²) that is 30 Å high. Any DFT that went into making the slab beforehand, as for its lattice constants, was done in our DFT code, another plane-wave PAW code.", "dft": "Plane-wave PAW DFT in VASP 6.6.1, with a cutoff of 500 eV, a 2×2 mesh of k-points shifted from Γ by 0.5 and 0.5 of a step, Gaussian smearing of 0.01 eV and a dipole correction. Each gas is one molecule in a box, at the same cutoff. The PAW datasets are VASP's C_GW_new, H_GW, O_GW_new, Si and Zr_sv_GW, whose projectors are applied in real space on slabs. Structures were converged on r²SCAN+rVV10's own forces, to 0.03 eV/Å unless a doubt says otherwise, by our optimiser, in which a learned potential only chooses the next point. Each energy is then a single point from a fresh start, with its total moment held at a whole number. Where a closed shell on a slab had orbitals that polarise easily, or a narrow gap, a start with opposed moments was tried too, and a triplet if that won, if the gap was narrow or, in r²SCAN+rVV10, if one atom had filled and empty levels close together. A molecule with a small gap was tried at other total moments. Other methods began from r²SCAN+rVV10's moments, and on a slab kept an open shell's total. The lowest state is given, and that search can miss a lower one. The values in HSE06-D3(BJ), rev-vdW-DF2 and RPBE are such single points on r²SCAN+rVV10's structures, and not those methods' own minima or saddles. RPBE has no dispersion term, so can put a state that dispersion binds, as it does a large adsorbed molecule, far too high. Short launches in RPBE start each run, seed its spins, and print the charges of r²SCAN+rVV10's orbitals, which they then hold still. Their energies and forces, of which VASP can warn, aren't used.", "search": "Paths were searched with the potential PET-MAD (PET-MAD-S 1.6, learned from r²SCAN without spin), with D3(BJ) added. From 1 choice of reacting atoms it relaxed 217 poses with the bonds half made, tried to climb from 29 of them to saddles, and drove the bonds from 20 other starts, and found 7 paths, repeats included. A second learned potential made 140 further searches for saddles and relaxed 200 poses of the adsorbed gas. The path that is given began as the second potential's proposal. 5 of the lowest paths were then tried in DFT. The record gives one that runs downhill from the gas if there is one, and otherwise the lowest, preferring those without side reactions. Each saddle has a negative curvature in DFT, and was followed down on both sides. A lower path, or another reaction altogether, may exist. Any barrier between the gas and the path's start wasn't searched for in DFT.", "clusters": "A value “on a cluster” is the slab's in HSE06-D3(BJ), plus the named method's less HSE06-D3(BJ)'s on C14H30OSi4Zr, which is cut from each structure around the reacting atoms, with H on its 8 cut bonds. A gas is its own cluster. Those runs are PySCF's, all-electron and scalar-relativistic (X2C), with density fitting and no counterpoise correction. The functionals are in x2c-TZVPPall with added diffuse functions, and the VV10 and rVV10 terms are evaluated on densities that were converged without them. Whatever the cluster leaves out, such as most of a molecule's binding by dispersion, stays the hybrid's. As a test of the cut, the change from r²SCAN+rVV10 to HSE06-D3(BJ) in the barrier differs by 0.03 eV between cluster and slab, or 2% of that value. In six other cases, ωB97M-V's values on a cluster lay a mean 0.07 eV (6%) from its values on the whole slab in our DFT code, mostly binding more, and 0.19 eV (25%) for one adsorption.", "zero_point_terms": "They are harmonic, from the vibrations of 11 atoms at and around the reacting bonds, with all the others held. Each is for r²SCAN+rVV10's own states, and needn't suit a method whose value is between others. None is given for a value whose free molecule isn't wholly among those atoms. DFT's are from central differences of 0.03 Å, which soften the turning of an X–H, so that a free H₂'s or HF's reads up to about 200i cm⁻¹. "}, "known_errors": ["This sort of step hasn't been checked against measurements. Where 17 of our saddles' energies from the gas were set against experiments, mostly for small molecules on silicon and metals, r²SCAN+rVV10 was off by 0.38 eV on average (70% of their mean size), and too low in 16. On the same structures the error was 0.30 eV (55%) in rev-vdW-DF2, 0.28 eV (51%) in RPBE. These checks, and any counts of repeated searches, are from calculations in our DFT code, another code. On our DFT code's structures for 81 cases, VASP's barriers and energies differed from that code's by a mean 0.016 eV in r²SCAN+rVV10 (1.4% of their mean size), by 0.009 eV or less in HSE06-D3(BJ) and RPBE (under 1%), and by 0.031 eV in rev-vdW-DF2 (3%). In the 38 quickest of 64 cases that were repeated whole, r²SCAN+rVV10's values differed by a median 0.013 eV (1%). But three of those searches ended with another path or site, and had values up to fourfold, or 1.5 eV, apart.", "In 97 random steps of this kind, searched with one potential, a second search with twice the tries found a path more than 0.1 eV lower, or one with no barrier, in 16, where barriers averaged 0.9 eV. Three slower ones hadn't ended, and neither search can find a mechanism that wasn't among its routes.", "In our DFT code, a finer k-mesh moved barriers and reaction energies by under 0.01 eV on average (under 1%), and by 0.17 eV at most.", "Energies are electronic ones, extrapolated to no smearing, with no zero-point, thermal or entropy terms and no spin–orbit coupling. They hold for this slab and coverage, and the slab's size wasn't varied for this case."], "doubts": ["Some of these results are doubtful; see the notes after them."], "reacting_bonds": {"site_and_mechanism": "at a SiH bonded to three Si, with that group's own hydrogen", "bonds_to_form": ["H79–C108", "Zr81–Si55"], "bonds_to_break": ["Si55–H79", "Zr81–C108"]}, "outcome": "One saddle was found on the path.", "values": [{"quantity": "barrier", "definition": "The energy of the saddle less that of the adsorbed complex. The path itself starts 0.09 eV above the latter, and no barrier between those two was calculated.", "eV": {"r²SCAN+rVV10": 1.22, "HSE06-D3(BJ)": 1.24, "rev-vdW-DF2": 1.15, "RPBE": 1.71, "ωB97M-V on a cluster": 1.52}, "agreement": "The slab's 3 methods with dispersion span 0.09 eV, or 7% of r²SCAN+rVV10's value.", "zero_point_term_to_add_eV": {"r²SCAN+rVV10": -0.03}}, {"quantity": "saddle's energy from the gas", "definition": "The energy of the saddle less that of the reactants apart. It's negative where the saddle lies below the gas's level.", "eV": {"r²SCAN+rVV10": 0.56, "HSE06-D3(BJ)": 0.42, "rev-vdW-DF2": 0.47, "RPBE": 2.17, "ωB97M-V on a cluster": 0.74}, "agreement": "The slab's 3 methods with dispersion agree on the sign, and span 0.14 eV, or 25% of r²SCAN+rVV10's value. RPBE, without dispersion, has the same sign as r²SCAN+rVV10."}, {"quantity": "reverse barrier", "definition": "The energy of the saddle less that of the path's end.", "eV": {"r²SCAN+rVV10": 1.52, "HSE06-D3(BJ)": 1.71, "rev-vdW-DF2": 1.5, "RPBE": 1.7, "ωB97M-V on a cluster": 1.82}, "agreement": "The slab's 3 methods with dispersion span 0.21 eV, or 14% of r²SCAN+rVV10's value.", "zero_point_term_to_add_eV": {"r²SCAN+rVV10": -0.11}}, {"quantity": "largest rise", "definition": "Each method's own largest rise from one state to a later one, between the reactants and the products, among the states that it calculated. In r²SCAN+rVV10 it's from the adsorbed complex to the saddle.", "eV": {"r²SCAN+rVV10": 1.22, "HSE06-D3(BJ)": 1.24, "rev-vdW-DF2": 1.15, "RPBE": 2.17, "ωB97M-V on a cluster": 1.52}, "agreement": "The slab's 3 methods with dispersion span 0.09 eV, or 7% of r²SCAN+rVV10's value.", "zero_point_term_to_add_eV": {"r²SCAN+rVV10": -0.03}}, {"quantity": "adsorption energy", "definition": "The energy of the adsorbed complex less that of the reactants apart. It's negative where the gas binds, before it reacts. Only places near the reacting sites were searched.", "eV": {"r²SCAN+rVV10": -0.66, "HSE06-D3(BJ)": -0.82, "rev-vdW-DF2": -0.68, "RPBE": 0.45, "ωB97M-V on a cluster": -0.79}, "agreement": "The slab's 3 methods with dispersion agree on the sign, and span 0.16 eV, or 24% of r²SCAN+rVV10's value. RPBE, without dispersion, has the opposite sign to r²SCAN+rVV10."}, {"quantity": "reaction energy", "definition": "The energy of the products apart less that of the reactants apart. It's negative where the step releases energy. The surface after was relaxed from this path's end, and may not be in its lowest form.", "eV": {"r²SCAN+rVV10": -0.83, "HSE06-D3(BJ)": -1.13, "rev-vdW-DF2": -0.89, "RPBE": 0.32, "ωB97M-V on a cluster": -0.94}, "agreement": "The slab's 3 methods with dispersion agree on the sign, and span 0.30 eV, or 36% of r²SCAN+rVV10's value. RPBE, without dispersion, has the opposite sign to r²SCAN+rVV10."}, {"quantity": "reaction energy to the lowest product found", "definition": "The same equation's energy, to the lowest product of a separate search over sites and conformers, which a learned potential proposed and DFT relaxed. No path to that product was calculated. This case's series take this value. Its route or site, before it relaxed: at a SiH bonded to three Si, with that group's own hydrogen. In it Si55 is bonded to Si47, Si42, Si54 and Zr81.", "eV": {"r²SCAN+rVV10": -1.34, "HSE06-D3(BJ)": -1.64, "rev-vdW-DF2": -1.4, "RPBE": -0.17}, "agreement": "The slab's 3 methods with dispersion agree on the sign, and span 0.30 eV, or 22% of r²SCAN+rVV10's value. RPBE, without dispersion, has the same sign as r²SCAN+rVV10."}, {"quantity": "reaction energy before anything leaves", "definition": "The energy of the path's end less that of the reactants apart.", "eV": {"r²SCAN+rVV10": -0.96, "HSE06-D3(BJ)": -1.29, "rev-vdW-DF2": -1.03, "RPBE": 0.47, "ωB97M-V on a cluster": -1.09}, "agreement": "The slab's 3 methods with dispersion agree on the sign, and span 0.33 eV, or 34% of r²SCAN+rVV10's value. RPBE, without dispersion, has the opposite sign to r²SCAN+rVV10."}, {"quantity": "desorption energy of what leaves", "definition": "The energy of the products apart less that of the path's end. It includes the surface's relaxation afterwards, and no barrier to it was searched for.", "eV": {"r²SCAN+rVV10": 0.13, "HSE06-D3(BJ)": 0.16, "rev-vdW-DF2": 0.14, "RPBE": -0.15, "ωB97M-V on a cluster": 0.15}, "agreement": "The slab's 3 methods with dispersion agree on the sign, and span 0.03 eV, or 23% of r²SCAN+rVV10's value. RPBE, without dispersion, has the opposite sign to r²SCAN+rVV10.", "zero_point_term_to_add_eV": {"r²SCAN+rVV10": -0.03}}], "rate_constants": {"about": "log₁₀ of rates in s⁻¹ over one saddle at one site, by harmonic transition-state theory. Each takes its method's energies, and r²SCAN+rVV10's quantum vibrations of the atoms that the zero-point terms cover, with those under 50 cm⁻¹ raised to that. The spread is that of the methods with dispersion. It isn't the whole error, since tunnelling, other paths, anharmonic motion and the other atoms' entropy are left out. None is given where a barrier is too low for the theory, or from a molecule that the method binds by under 3kT. They haven't been checked against measurements, and aren't rates of growth or etching.", "tables": [{"of": "From the adsorbed complex over the saddle. The molecule can desorb instead, so this doesn't rank gases by how readily they react.", "rates": [{"celsius": 100, "log10_per_second": {"r²SCAN+rVV10": -3.4, "HSE06-D3(BJ)": -3.6, "rev-vdW-DF2": -2.4, "RPBE": null, "ωB97M-V on a cluster": -7.5}, "spread_in_decades": 5.1}, {"celsius": 200, "log10_per_second": {"r²SCAN+rVV10": 0.1, "HSE06-D3(BJ)": -0.2, "rev-vdW-DF2": 0.9, "RPBE": null, "ωB97M-V on a cluster": -3.2}, "spread_in_decades": 4.1}, {"celsius": 300, "log10_per_second": {"r²SCAN+rVV10": 2.3, "HSE06-D3(BJ)": 2.1, "rev-vdW-DF2": 3.0, "RPBE": null, "ωB97M-V on a cluster": -0.4}, "spread_in_decades": 3.4}, {"celsius": 400, "log10_per_second": {"r²SCAN+rVV10": 3.9, "HSE06-D3(BJ)": 3.7, "rev-vdW-DF2": 4.4, "RPBE": null, "ωB97M-V on a cluster": 1.6}, "spread_in_decades": 2.8}]}, {"of": "Backwards from the path's end over the saddle. The molecule can desorb instead, so this doesn't rank gases by how readily they react.", "rates": [{"celsius": 100, "log10_per_second": {"r²SCAN+rVV10": -8.4, "HSE06-D3(BJ)": -10.9, "rev-vdW-DF2": -8.1, "RPBE": null, "ωB97M-V on a cluster": -12.5}, "spread_in_decades": 4.4}, {"celsius": 200, "log10_per_second": {"r²SCAN+rVV10": null, "HSE06-D3(BJ)": -6.5, "rev-vdW-DF2": null, "RPBE": null, "ωB97M-V on a cluster": null}}]}]}, "notes": ["HSE06-D3(BJ)'s exact exchange is on VASP's coarser grid (PRECFOCK = Fast). "], "states": {"about": "All of these are r²SCAN+rVV10's, unless a key names another method. An atom's number is its place in the cell, and a bonded neighbour is any atom within about 1.3 times the sum of the covalent radii, which at a saddle can be a mere contact. Energies count from the surface before the step, with any arriving gas far away. An imaginary wavenumber is from DFT's curvature along a direction that the optimiser's model gave, so its size is roughly a lower limit. Stiff vibrations are the harmonic ones above 1300 cm⁻¹, of the atoms around the reacting bonds alone. A slab's gap and edges are those of the whole thin slab at its k-points, surface states and underside included, so they aren't the material's own. Those points omit Γ, so they can overstate even the slab's gap, and serve only to compare states. Where a molecule has no bound empty level, its LUMO is a state of its box. The dipole is the whole cell's, and is positive where its positive end is on top. Bader's charges are left out where their basins were doubtful, and on a slab with covalent bonds between like atoms, where their signs can mislead. Hirshfeld's are on another scale, and are usually several times smaller. ", "in_order": [{"state": "the surface before the step", "is": "a minimum", "lengths_Å": {"Si55–H79": 1.49}, "stiff_vibrations_per_cm": [2152, 2159], "bonded_neighbours_Å": {"Si55": "H79 1.49, Si47 2.35, Si42 2.36, Si54 2.41", "H79": "Si55 1.49"}, "hirshfeld_charges_e": {"Si55": 0.07, "H79": -0.07}, "gap_eV": {"r²SCAN+rVV10": 1.69, "HSE06-D3(BJ)": 2.12}, "band_edges_from_the_vacuum_eV": {"r²SCAN+rVV10": {"highest_filled": -5.26, "lowest_empty": -3.56}, "HSE06-D3(BJ)": {"highest_filled": -5.5, "lowest_empty": -3.38}}, "dipole_e_Å": 0.04}, {"state": "the arriving gas", "is": "a molecule of ZrC₁₄H₂₀O", "lengths_Å": {"Zr81–C108": 2.29}, "stiff_vibrations_per_cm": [1433, 1433, 2986, 3070, 3076], "bonded_neighbours_Å": {"Zr81": "O113 1.95, 11 C at 2.29 to 2.59", "C108": "H111 1.10, H110 1.10, H109 1.10, Zr81 2.29"}, "hirshfeld_charges_e": {"C108": -0.32}, "homo_lumo_gap_eV": {"r²SCAN+rVV10": 4.14, "HSE06-D3(BJ)": 4.94}}, {"state": "the adsorbed complex", "is": "a minimum off the path, the lowest that was found with the gas whole, which may lie at another site", "energy_eV": -0.66, "lengths_Å": {"Zr81–C108": 2.29, "Zr81–H79": 3.44, "H89–H79": 2.28}, "stiff_vibrations_per_cm": [1419, 1421, 2154, 2203, 2984, 3068, 3080], "bonded_neighbours_Å": {"H79": "Si55 1.49", "Zr81": "O113 1.94, 11 C at 2.29 to 2.59", "H89": "C84 1.09", "C108": "H109 1.10, H110 1.10, H111 1.10, Zr81 2.29"}, "hirshfeld_charges_e": {"H79": -0.06, "H89": 0.03, "C108": -0.31}, "gap_eV": {"r²SCAN+rVV10": 1.69, "HSE06-D3(BJ)": 2.12}, "dipole_e_Å": 0.32}, {"state": "the path's start", "is": "a minimum", "energy_eV": -0.58, "lengths_Å": {"H79–C108": 2.75, "Zr81–Si55": 4.83, "Si55–H79": 1.49, "Zr81–C108": 2.29}}, {"state": "the saddle", "is": "a saddle", "energy_eV": 0.56, "lengths_Å": {"H79–C108": 1.43, "Zr81–Si55": 3.45, "Si55–H79": 1.85, "Zr81–C108": 2.52}, "angles_deg": {"Si55–H79–C108": 152, "Zr81–C108–H79": 58, "H79–Si55–Zr81": 32, "C108–Zr81–Si55": 62}, "imaginary_wavenumber_per_cm": 1056, "stiff_vibrations_per_cm": [1446, 1455, 1491, 2186, 2984, 3075, 3133], "bonded_neighbours_Å": {"Si55": "H79 1.85, Si42 2.39, Si47 2.39, Si54 2.41", "H79": "Si55 1.85, Zr81 2.13", "Zr81": "O113 1.99, H79 2.13, 11 C at 2.50 to 2.61", "C108": "H109 1.09, H110 1.09, H111 1.10, Zr81 2.52"}, "hirshfeld_charges_e": {"Si55": 0.0, "H79": -0.05, "C108": -0.22}, "gap_eV": {"r²SCAN+rVV10": 1.66, "HSE06-D3(BJ)": 2.1}, "dipole_e_Å": 0.76}, {"state": "the path's end", "is": "a minimum", "energy_eV": -0.96, "lengths_Å": {"H79–C108": 1.09, "Zr81–Si55": 2.99, "Si55–H79": 5.07, "Zr81–C108": 5.13}, "bonded_neighbours_Å": {"Si55": "Si47 2.41, Si42 2.43, Si54 2.44, Zr81 2.99", "H79": "C108 1.09", "Zr81": "O113 1.93, 10 C at 2.51 to 2.57, Si55 2.99", "C108": "H109 1.09, H79 1.09, H110 1.09, H111 1.09"}, "hirshfeld_charges_e": {"Si55": -0.1, "H79": 0.04, "C108": -0.16}, "gap_eV": {"r²SCAN+rVV10": 1.67, "HSE06-D3(BJ)": 2.1}, "dipole_e_Å": 0.83}, {"state": "the surface after the step", "is": "a minimum", "lengths_Å": {"Zr81–Si55": 2.99}, "stiff_vibrations_per_cm": [2159], "bonded_neighbours_Å": {"Si55": "Si47 2.41, Si42 2.43, Si54 2.44, Zr81 2.99", "Zr81": "O113 1.93, 10 C at 2.51 to 2.57, Si55 2.99"}, "hirshfeld_charges_e": {"Si55": -0.1}, "gap_eV": {"r²SCAN+rVV10": 1.67, "HSE06-D3(BJ)": 2.1}, "band_edges_from_the_vacuum_eV": {"r²SCAN+rVV10": {"highest_filled": -4.03, "lowest_empty": -2.36}, "HSE06-D3(BJ)": {"highest_filled": -4.26, "lowest_empty": -2.16}}, "dipole_e_Å": 0.84}, {"state": "the leaving gas", "is": "a molecule of CH₄", "lengths_Å": {"H79–C108": 1.09}, "bonded_neighbours_Å": {"H79": "C108 1.09", "C108": "H110 1.09, H79 1.09, H109 1.09, H111 1.09"}, "hirshfeld_charges_e": {"H79": 0.04, "C108": -0.16}, "homo_lumo_gap_eV": {"r²SCAN+rVV10": 9.68, "HSE06-D3(BJ)": 10.15}}]}, "structures": {"about": "Positions in Å of the reacting groups and the atoms that hold them, with the vacuum along +z. The slab is periodic in its plane, so two bonded atoms may be printed a cell apart. The minima and saddles are r²SCAN+rVV10's.", "the path's start": "Si42 6.87 9.44 13.72; Si47 9.59 12.15 13.71; Si54 10.36 8.66 14.93; Si55 8.66 10.37 14.93; H79 8.31 10.75 16.33; Zr81 7.58 10.53 19.64; C82 7.53 8.47 21.10; C83 8.14 8.02 19.90; C84 9.54 7.55 19.72; C85 7.16 8.11 18.88; C86 5.94 8.56 19.46; C87 6.17 8.78 20.83; H88 8.02 8.52 22.06; H89 9.92 7.82 18.73; H90 9.60 6.46 19.82; H91 10.21 7.99 20.47; H92 7.32 7.89 17.84; H93 5.02 8.73 18.93; H94 5.44 9.14 21.55; C95 8.49 12.79 20.40; C96 7.12 13.05 20.18; C97 6.56 14.07 19.24; C98 6.39 12.27 21.11; C99 7.31 11.57 21.92; C100 8.62 11.87 21.47; H101 9.31 13.22 19.83; H102 5.56 13.79 18.90; H103 7.19 14.20 18.36; H104 6.48 15.04 19.74; H105 5.32 12.24 21.19; H106 7.06 10.90 22.73; H107 9.54 11.48 21.87; C108 6.14 11.16 17.97; H109 6.54 12.05 17.47; H110 6.04 10.37 17.22; H111 5.13 11.40 18.33; C112 10.56 10.83 18.31; O113 9.26 10.48 18.65; H114 10.65 10.99 17.23; H115 11.26 10.03 18.58; H116 10.88 11.75 18.81", "the saddle": "Si42 6.93 9.47 13.75; Si47 9.56 12.10 13.80; Si54 10.37 8.63 14.94; Si55 8.67 10.33 15.13; H79 7.70 10.80 16.63; Zr81 8.53 10.55 18.58; C82 8.32 8.82 20.39; C83 8.77 8.06 19.29; C84 10.05 7.29 19.21; C85 7.77 8.11 18.30; C86 6.66 8.82 18.83; C87 7.00 9.28 20.11; H88 8.87 8.98 21.31; H89 10.54 7.44 18.24; H90 9.84 6.22 19.31; H91 10.74 7.57 20.00; H92 7.82 7.64 17.33; H93 5.72 8.99 18.32; H94 6.36 9.86 20.77; C95 9.90 12.66 19.05; C96 8.62 13.15 18.74; C97 8.28 14.08 17.62; C98 7.74 12.70 19.76; C99 8.47 11.95 20.69; C100 9.82 11.90 20.24; H101 10.79 12.80 18.45; H102 7.22 14.33 17.61; H103 8.54 13.68 16.63; H104 8.84 15.01 17.73; H105 6.68 12.93 19.81; H106 8.09 11.49 21.59; H107 10.63 11.38 20.73; C108 6.51 11.29 17.26; H109 6.55 12.26 16.77; H110 5.89 10.62 16.65; H111 6.02 11.41 18.23; C112 11.66 10.02 18.37; O113 10.34 10.07 17.92; H114 12.26 9.38 17.71; H115 11.74 9.62 19.39; H116 12.12 11.02 18.36", "the path's end": "Si42 6.95 9.49 13.85; Si47 9.56 12.08 13.82; Si54 10.36 8.65 14.95; Si55 8.68 10.39 15.30; H79 4.69 12.06 17.96; Zr81 8.86 10.43 18.29; C82 7.95 8.83 20.01; C83 8.43 7.99 18.98; C84 9.55 7.01 19.07; C85 7.65 8.26 17.84; C86 6.64 9.21 18.18; C87 6.82 9.55 19.52; H88 8.34 8.87 21.02; H89 10.16 7.02 18.16; H90 9.16 6.00 19.22; H91 10.21 7.24 19.92; H92 7.79 7.79 16.87; H93 5.89 9.61 17.51; H94 6.22 10.25 20.08; C95 9.94 12.71 18.58; C96 8.62 12.98 18.14; C97 8.19 13.74 16.93; C98 7.74 12.52 19.15; C99 8.52 11.99 20.21; C100 9.88 12.11 19.86; H101 10.85 12.92 18.02; H102 7.47 13.18 16.33; H103 9.03 14.00 16.29; H104 7.70 14.67 17.24; H105 6.66 12.59 19.12; H106 8.14 11.58 21.14; H107 10.72 11.77 20.44; C108 4.02 12.04 18.81; H109 3.07 12.48 18.51; H110 3.86 11.00 19.12; H111 4.44 12.61 19.64; C112 12.00 9.65 18.62; O113 10.65 9.73 18.29; H114 12.57 9.27 17.76; H115 12.16 8.97 19.46; H116 12.40 10.64 18.88"}, "notes_on_the_results": {"doubts": ["In the saddle the molecule comes within 2.8 Å of its periodic image, so the values are those of a crowded layer."]}, "run_times": ["search for the step's paths with the learned potential PET-MAD and D3(BJ) (116 atoms): 6,374 s on 16 vCPUs (AMD EPYC).", "first guesses at the step's saddles with the learned potential PET-MAD and D3(BJ) (116 atoms): 586 s on 16 vCPUs (AMD EPYC).", "searches for saddles and their ends with a learned potential, and not DFT, 3 runs (116 atoms): 34 to 133 s each on one shared H100.", "relaxations with a learned potential, and not DFT, 2 runs (111 to 116 atoms): 25 to 56 s each on one shared H100.", "checks of the proposed structures with the learned potential PET-MAD and D3(BJ), 2 runs (116 atoms): 49 to 146 s each on 8 vCPUs (Intel Xeon).", "search for the lowest product with the learned potential PET-MAD and D3(BJ) (116 atoms): 442 s on 16 vCPUs (Intel Xeon).", "single points of a molecule or a capped cluster in HSE06-D3(BJ), ωB97M-V, r²SCAN+rVV10, in a triple-zeta basis, in PySCF, 2 runs (5 to 14 atoms): 14 to 55 s each on 8 vCPUs (AMD EPYC).", "single points of a molecule or a capped cluster in HSE06-D3(BJ), ωB97M-V, r²SCAN+rVV10, in a triple-zeta basis, in PySCF (36 atoms): 522 s on 16 vCPUs (AMD EPYC).", "single points of a molecule or a capped cluster in HSE06-D3(BJ), ωB97M-V, r²SCAN+rVV10, in a triple-zeta basis, in PySCF, 4 runs (45 to 50 atoms): 540 to 781 s each on 32 vCPUs (AMD EPYC, Intel Xeon)."]}